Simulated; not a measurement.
{"formula": "MnMoO4", "space_group": "P2/c", "property": "relaxed structure and ground state", "method": {"name": "revPBE+D3", "program": "dft", "in_general": "The crystal is relaxed with density functional theory in a plane-wave PAW code, using revPBE+D3, with spin. That is revPBE, a GGA functional, with the D3(BJ) correction for dispersion forces. DFT starts from a learned potential's guess (PET-MAD or PET-OMat) where that lies near the starting structure, and from the starting structure too where the guess goes far. A few collinear magnetic orders are tried wherever a moment survives, and the relaxation keeps the starting symmetry unless such an order lowers it. All this is at 0 K, for perfectly ordered crystals, without zero-point energy, spin–orbit coupling or a Hubbard U.", "caveats": ["This is the dense wolframite form. The usual form is in C2/m, and is calculated apart."]}, "caution": "Some of these results are doubtful; see the notes after them.", "values": {"volume_Å3_per_atom": 11.12, "density_g_per_cm3": 5.35, "formation_energy_eV_per_atom": -1.81, "band_gap_eV": 0.79, "least_direct_gap_eV": 0.85, "magnetic_order": "antiferromagnetic", "net_spin_moment_μB_per_formula_unit": 0.0, "largest_atomic_spin_moment_μB": 3.75}, "structure": {"cell": {"a": 4.701, "b": 5.729, "c": 4.954, "beta": 90.58}, "sites": [["Mn", "2e", 0, 0.181, 0.25], ["Mo", "2f", 0.5, 0.6838, 0.25], ["O", "4g", 0.2425, 0.1217, 0.5957], ["O", "4g", 0.2792, 0.3933, 0.0595]], "relaxed_in": "revPBE+D3", "starting_structure": "a calculated one from the Materials Project", "before_relaxation": {"space_group": "P2/c", "cell": {"a": 4.749, "b": 5.729, "c": 4.951, "beta": 90.59}, "sites": [["Mn", "2e", 0, 0.182, 0.25], ["Mo", "2f", 0.5, 0.6852, 0.25], ["O", "4g", 0.2451, 0.1232, 0.6006], ["O", "4g", 0.2846, 0.3942, 0.0577]]}}, "notes_on_the_results": {"notes": ["Relaxed MnMoO₄: space group P2/c, 12 atoms in the primitive cell, 11.12 Å³ per atom, 5.35 g/cm³", "Neighbours: Mn has 6 O (2 at 2.03, 2 at 2.08 and 2 at 2.22 Å) [MnO₆ octahedron, angles 77 to 106°]. Mo has 6 O (2 at 1.81, 2 at 1.91 and 2 at 2.17 Å) [MoO₆ octahedron, uneven bonds, angles 75 to 104°]. O1 has 1 Mo at 1.81 Å and 2 Mn at 2.08 and 2.22 Å. O2 has 2 Mo at 1.91 and 2.17 Å and 1 Mn at 2.03 Å. The shortest Mn–Mn distance is 3.23 Å, Mo–Mo 3.25 Å and Mn–Mo 3.48 Å.", "Formation energy: −1.810 eV per atom, from antiferromagnetic γ-Mn (space group I4/mmm, not its usual form), bcc Mo (space group Im-3m) and O₂ molecules.", "D3's coefficients for Mn aren't steady in this crystal. As its lengths go from 85% to 102%, their change moves D3's energy by 130 meV per atom, by the program s-dftd3. In our tests of HSE06+D3, crystals in which it moved by over 8 meV per atom typically came out 2% larger in volume than in r²SCAN+rVV10, and others 3% smaller. So this cell and its energy may be false.", "Magnetism: antiferromagnetic, with no net moment. Spins are parallel out to 4.42 Å, and opposed in all of the Mn–Mn pairs at 4.70 Å and in none at 4.95 Å. The spins form alternating (100) layers, 4.7 Å apart. The moments within atomic spheres, whose radii are about 0.4 of each atom's shortest bond and so grow with it, are Mn ±3.75 μB.", "This is the lowest state found from 14 collinear starts. On the structure relaxed from parallel spins, rougher runs with fewer k-points give the states these energies in meV per Mn, by the share of Mn–Mn pairs that are opposed: this order (none at 3.24 Å, none at 4.41 Å and all at 4.72 Å), −67; half at 3.24 Å, half at 4.41 Å and half at 4.72 Å, −61; none at 3.24 Å, all at 4.41 Å and all at 4.72 Å, −55; half at 3.24 Å, half at 4.41 Å and none at 4.72 Å, −52; all at 3.24 Å, all at 4.41 Å and none at 4.72 Å, −45; parallel, 0. With each relaxed and with the full k-points, this state lies 70 meV per Mn below parallel spins. The list leaves out further states, from −52 up.", "Band gap (revPBE+D3): 0.79 eV, indirect. The least direct gap is 0.85 eV. That is in the zone of the magnetic cell, which is twice as large as the crystal's primitive cell and folds its bands."], "on_the_method": {"caveats": ["D3's coefficients for Mn aren't steady in this crystal. As its lengths go from 85% to 102%, their change moves D3's energy by 130 meV per atom, by the program s-dftd3. In our tests of HSE06+D3, crystals in which it moved by over 8 meV per atom typically came out 2% larger in volume than in r²SCAN+rVV10, and others 3% smaller. So this cell and its energy may be false.", "D3's coefficients change steeply with this crystal's size, which may have given it a false cell, energy, modulus or magnetic order."]}}, "run_times": {"this_calculation": ["revPBE+D3 single point, 15 runs (spin-polarised): from 8 s (12 atoms, 90 k-points, light settings) to 21 s (12 atoms, 300 k-points) on 4 vCPUs (Intel Xeon), summing to 3.3 min.", "revPBE+D3 single point, 7 runs (spin-polarised): from 4 s (24 atoms, 48 k-points, light settings) to 24 s (48 atoms, 30 k-points, light settings) on 16 vCPUs, summing to 80 s.", "revPBE+D3 relaxation, 2 runs (spin-polarised): 8 s (12 atoms, 150 k-points, 8 steps) and 13 s (24 atoms, 72 k-points, 7 steps) on 16 vCPUs (AMD EPYC).", "revPBE+D3 single point with band energies, 3 runs (24 atoms, 144 k-points, spin-polarised): from 16 s (bands at 37 k-points) to 28 s (bands at 57 k-points) on 16 vCPUs, summing to 72 s.", "s-dftd3, D3 dispersion energies at several volumes (12 atoms): 2 s on 4 vCPUs (Intel Xeon).", "Together these used 59 vCPU-minutes."]}}